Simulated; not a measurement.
{"formula": "CeYGeCl2", "space_group": "P3m1", "property": "magnetic ordering temperature, exchange couplings and magnons", "method": {"name": "r²SCAN+rVV10 fit to collinear orders' energies, with a classical Monte Carlo", "program": "The DFT code and UppASD 6.0.2", "known_error": "Our tests had too few crystals with such spins to give its error."}, "notes": ["These values belong to the calculated collinear order, which may well not be the real one, and another order would have others.", "The couplings are from the energies of collinear orders, with the relaxed crystal held. 14 runs were made, in cells of up to 20 atoms. The k-meshes have 36 to 98 points.", "The Curie–Weiss temperature is much rougher than an ordering temperature, and can have the wrong sign where couplings compete.", "With the same couplings, quantum spins S would have mean-field and Curie–Weiss temperatures (S + 1)/S times as large as these classical ones.", "The remaining notes are on the crystal's structure and ground state.", "r²SCAN leaves the 4f electron of trivalent Ce at the Fermi level, which can make an insulator a metal. A partly filled 4f shell has several states in r²SCAN, and a calculation can end in one that is up to 0.1 eV per atom above the lowest.", "Beside the open 4f shell of trivalent Ce, Eu or Yb, the gap in r²SCAN+rVV10 usually opens at the 4f levels, and was 4 to 8 times too narrow in our tests on five oxides.", "r²SCAN+rVV10 can choose the wrong magnetic order, or give one to a crystal that really has none."], "caution": "Some of these results are doubtful; see the notes after them.", "structure": {"cell": {"a": 4.193, "c": 9.079}, "sites": [["Ce", "1a", 0, 0, 0], ["Y", "1b", "1/3", "2/3", 0.3641], ["Ge", "1c", "2/3", "1/3", 0.1882], ["Cl", "1a", 0, 0, 0.5267], ["Cl", "1b", "1/3", "2/3", 0.823]], "relaxed_in": "r²SCAN+rVV10", "starting_structure": "a calculated one from the Open Quantum Materials Database"}, "values": {"neel_temperature_K": null}, "ground_state": {"method": "r²SCAN+rVV10", "program": "dft", "energy_above_hull_meV_per_atom": 18, "magnetic_order": "antiferromagnetic", "kind_of_order_is_decided_in_this_method": false}, "notes_on_the_results": {"notes": ["Because of the f moments of Ce, none of the figures below is given as a value.", "They are fitted to E = −Σ J e·e over pairs of unit vectors, so a positive J favours parallel spins. There are 4 couplings, out to 9.1 Å, which take in those of longer bonds. Of the couplings, 1 is too small to tell from none, and taken as none. The fit misses the energies by 0.02 meV per spin, where those energies span 0.92 meV per spin. So large a misfit could hide weak couplings that matter, so the results are rough. The spins are Ce 1.0 μB, by the orders' net moments. Spin–orbit coupling is left out, and the functional describes the f moments of Ce badly, so what follows may be far from the truth.", "The chief couplings in meV, each with the first atom's number of such neighbours and how their spins lie: Ce–Ce −0.27 (6 at 4.19 Å, 67% opposed), +0.16 (6 at 7.26 Å, 33% opposed), −0.04 (6 at 8.39 Å, 67% opposed).", "All of one atom's couplings add up to: Ce +0.94 meV. In such a sum each counts as positive where it favours this order. In the model, parallel spins lie 0.90 meV per spin above this order, with the structure held.", "Cooled in UppASD, the model ends in a spiral or canted state, 0.48 meV per spin below this order. That gain is 50.5% of the cooled state's energy. In that state the Ce–Ce pairs at 4.19 Å that are parallel in this order have a mean cosine of −0.50, and the Ce–Ce pairs at 7.26 Å that are opposed in this order have a mean cosine of +1.00.", "In a classical Monte Carlo (UppASD) the cooled state orders at 3.9 K, against 7.4 K in mean field. That state isn't the collinear order that was calculated. In one direction its order has next to no stiffness, since its layers or chains are hardly coupled or since couplings cancel, and a lone layer or chain of such spins never quite orders. So the Monte Carlo's figure is only an estimate: the temperature at which the order spreads across the finite sample that was simulated, or across one of its layers. Whether and where the real crystal orders would depend on its anisotropy and on quantum fluctuations, which are left out. The Curie–Weiss temperature is −3.3 K for these classical spins.", "The remaining notes are on the crystal's structure and ground state.", "The magnetic order is undecided, since the lowest states are too close to rank with confidence."]}, "run_times": {"this_property": ["r²SCAN+rVV10 single point, 10 runs (spin-polarised): from 52 s (10 atoms, 72 k-points) to 4.2 min (20 atoms, 36 k-points) on 16 vCPUs (Intel Xeon), summing to 23 min.", "r²SCAN+rVV10 single point, 4 runs (10 atoms, spin-polarised): from 2.8 min (98 k-points) to 6.3 min (64 k-points) on 4 vCPUs (Intel Xeon), summing to 16 min.", "UppASD, classical Heisenberg Monte Carlo temperature scan with the model's ground state (4 spins and 36 couplings per cell, supercells of some thousands of spins): 78 s on 16 vCPUs (AMD EPYC).", "Together these used 7.5 vCPU-hours."]}}